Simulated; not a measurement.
{"property": "adsorption energy", "adsorbate": "PH3", "adsorbate_name": "phosphine", "adsorbate_formula": "H3P", "surface": "bare CoSi₂(111), ending in a Si–Co–Si trilayer", "series": ["Adsorption of the hydrides of Si, P, S and Cl on bare CoSi₂(111), ending in a Si–Co–Si trilayer, changing the element", "Adsorption of the hydrides of group 15 on bare CoSi₂(111), ending in a Si–Co–Si trilayer, changing the element", "Adsorption of the compounds MH3 on bare CoSi₂(111), ending in a Si–Co–Si trilayer, changing the central atom M", "Adsorption of PH3 on bare silicides and aluminides, changing the compound"], "definition": "The energy of the slab with one adsorbate, less those of the relaxed clean slab and the free adsorbate, so that a negative one means binding. It has no zero-point, thermal or spin–orbit term.", "method": "Plane-wave PAW DFT, with a dipole correction and Gaussian smearing of 0.2 eV, extrapolated to none. r²SCAN+rVV10 relaxed the slabs at a cutoff of 570 eV with a shifted 3×3 mesh. rev-vdW-DF2, vdW-DF2 and RPBE each relaxed the lowest structure and its references again, with no search of its own (so a looser form may be lower in it) and with the slab scaled to its own lattice, at 510 eV (570 for vdW-DF2). The free adsorbate is in a box, at Γ with 0.01 eV of smearing. The DFT code's cutoffs are the middle of a smooth edge, and its single points have its search for lower electronic states. The slab's runs have no spin.", "slab": "The slab was cut from the bulk crystal, with 3 Si–Co–Si trilayers. The lowest is held at the bulk's places. Its cell has 54 Si and 27 Co, and one adsorbate on one side, which is 0.91 per nm².", "search": "The learned potential PET-MAD with D3 and another learned potential proposed poses from 208 starts and 48 further moves. DFT took a few steps in 8 trials, and went on to relax 2. The search was for the whole molecule, and didn't look for its reactions, whose products may lie much lower. Starts were put in contact, so a barrier may lie between the gas and a structure here.", "known_errors": "This sort of face wasn't checked against measurements. On others r²SCAN+rVV10 mostly bound small adsorbates too strongly, with mean errors of 23% for atoms, radicals and CO on bare metals, 31% for other molecules there and 41% on bare conducting compounds. Against the RPA on its own structures, on Cu, Ru, Mo and TiN, r²SCAN+rVV10 bound molecules more strongly by 0.42 eV on average (44%, in 38 cases), and atoms and radicals by 0.45 eV (12%, in 17). rev-vdW-DF2 did so by 21% and 13%. In 70 random cases, two searches that were at least as thorough as this one differed by over 0.05 eV in five (by up to 1.2 eV, or about 50%), and in a sixth only one of them found a minimum with the molecule whole. So a lower structure is missed in a few per cent or more. In 25 cases, 1.3 to 2 times the area moved the energy by 0.02 eV on average (1%), and 0.19 at most. On ten metallic faces two more held layers moved CO's and O's energies by 0.06 eV on average (2%), and by 0.13 at most.", "adsorption_energy_eV": {"r²SCAN+rVV10": -1.75, "rev-vdW-DF2": -1.46, "vdW-DF2": -0.73, "RPBE": -0.96}, "agreement": "The 4 functionals agree on the sign. They span 1.02 eV, or 58% of r²SCAN+rVV10's value.", "log10_of_the_desorption_rate_per_s": {"about": "Only an estimate, which takes the binding energy for the barrier. Its prefactor of 1e15 per second is assumed, and could be off by two or three powers of ten. Each 0.1 eV of error in the energy is about another, and r²SCAN+rVV10 mostly binds too strongly, so the true rate is probably higher, and may lie outside the range. A reaction may come first.", "150 °C": {"r²SCAN+rVV10": -6, "range_over_the_functionals": [-6, 6]}, "300 °C": {"r²SCAN+rVV10": 0, "range_over_the_functionals": [0, 9]}}, "in_r²SCAN+rVV10": {"geometry": {"about": "A bond here is a distance within 0.4 Å of the sum of two covalent radii, or 0.3 Å with H.", "binding": "Its P is bonded to 1 Co of the surface.", "bonds_to_the_surface": {"adsorbate P (which had bonds to 3 H) to surface Co": {"ang": [2.15], "bond_index_ICOBI": [0.41]}}, "height_of_its_lowest_P_over_the_outermost_Si_ang": 1.79, "its_most_changed_bonds_free_and_adsorbed_ang": {"P–H": [[1.419, 1.416], [1.419, 1.416], [1.419, 1.416]]}, "angles_free_and_adsorbed_deg": {"at its bonded P": [[92.8, 92.8, 92.8], [98.8, 98.8, 98.8]]}, "largest_move_in_the_slab_but_for_H_ang": {"Co": 0.28}, "shortest_distance_to_its_periodic_images_ang": 9.11}, "parts_of_the_energy_eV": {"straining_the_slab": 0.25, "straining_the_adsorbate": 0.06, "joining_the_two_in_those_shapes": -2.06}, "rVV10's_term_within_the_whole_eV": -0.22, "bader_charges_e": {"net_on_the_adsorbate's_atoms": 0.13, "at_its_closest_bonds_before_and_after": {"adsorbate P (which had bonds to 3 H)": [1.52, 1.67], "surface Co": [-1.02, -0.77]}}, "dipole_of_the_free_adsorbate_debye": 0.64, "work_function_clean_and_covered_eV": [5.33, 4.75], "d_band_centre_of_the_clean_site_from_the_fermi_level_eV": {"Co": -1.28}, "vibrations": {"about": "Harmonic and unscaled. The slab is fixed but for atoms bonded to the adsorbate (unless 6.5 or more times as heavy as their partner), so some modes are partly the slab's. The zero-point change is with all of it fixed. The adsorbed list has only modes with over 12% of their kinetic energy on the adsorbate. Modes against the surface are rough, and those under 100 cm⁻¹ aren't listed.", "free_per_cm": [2404, 2403, 2392, 1132, 1132, 1000], "adsorbed_per_cm": [2381, 2377, 2377, 1093, 1092, 1027, 605, 604, 378, 323, 140, 105, 105], "change_of_zero_point_energy_on_adsorption_eV": 0.12}, "other_relaxed_structures": [{"binding": "Its P is bonded to 1 Si of the surface.", "closest_bonds": ["adsorbate P (which had bonds to 3 H) to surface Si, 2.25 Å"], "energy_from_the_same_zero_eV": -0.98}], "structure": {"about": "In Å, from the slab's nearest atom, with z along the outward normal.", "cell_ang": [[11.259, 0.0, 0.0], [-5.629, 9.75, 0.0], [0.0, 0.0, 25.0]], "adsorbate": ["P 0.00 0.00 2.15", "H 0.00 -1.24 2.83", "H 1.07 0.62 2.83", "H -1.08 0.62 2.83"], "nearest_atoms_of_the_slab": ["Co 0.00 0.00 0.00", "Si -1.96 -1.13 0.35", "Si 1.96 -1.13 0.35", "Si 0.00 2.27 0.35", "Si -1.85 1.07 -1.04", "Si 0.00 -2.15 -1.04", "Si 1.86 1.07 -1.04", "Si 0.00 -4.35 0.37", "Si -3.77 2.18 0.37", "Si 3.77 2.18 0.37"]}}, "as_the_other_functionals_relaxed_it": {"rev-vdW-DF2": {"lattice_longer_by_percent": 0.8, "bond_from_its_P_to_Co_ang": 2.17}, "vdW-DF2": {"lattice_longer_by_percent": 3.1, "bond_from_its_P_to_Co_ang": 2.23}, "RPBE": {"lattice_longer_by_percent": 1.6, "bond_from_its_P_to_Co_ang": 2.19}}, "orbital_levels_from_the_vacuum_eV": {"about": "An empty level within 1.2 eV of the vacuum is left out.", "r²SCAN+rVV10": {"free_adsorbate": {"highest_filled": -6.95}}}, "runs_below": "They are those on the slab with its adsorbate, and any that ran out of memory. The references' had like inputs, and are left out with their warnings. The first steps were stopped after six on purpose, which the DFT code can call a failure.", "run_times": ["relaxations with a learned potential, and not DFT (85 atoms): 12 s on one shared H100.", "search for poses with the learned potential PET-MAD-S 1.6.0 and D3 (85 atoms): 1,094 s on 16 vCPUs (Intel Xeon).", "r²SCAN+rVV10 first steps from several poses in the DFT code, 2 runs (85 atoms): 851 to 2,115 s each on 8 vCPUs (AMD EPYC, Intel Xeon).", "r²SCAN+rVV10 forces at displaced structures, for vibrations, in the DFT code (85 atoms): 2,245 s on 8 vCPUs (AMD EPYC).", "r²SCAN+rVV10 single point, 2 runs (85 atoms): 201 to 578 s each on 8 vCPUs (AMD EPYC).", "rev-vdW-DF2 relaxation (85 atoms): 131 s on 8 vCPUs (AMD EPYC).", "rev-vdW-DF2 single point (85 atoms): 65 s on 8 vCPUs (AMD EPYC).", "vdW-DF2 relaxation (85 atoms): 326 s on 8 vCPUs (Intel Xeon).", "vdW-DF2 single point (85 atoms): 261 s on 8 vCPUs (Intel Xeon).", "RPBE relaxation (85 atoms): 388 s on 8 vCPUs (Intel Xeon).", "RPBE single point (85 atoms): 189 s on 8 vCPUs (Intel Xeon)."]}